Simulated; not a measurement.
{"formula": "BaAsSe3", "space_group": "P2_1/c", "property": "point defect", "of": {"defect": "Se vacancy", "site": ["Se", "4e", 0.3602, 0.5047, 0.2722]}, "method": {"name": "r²SCAN+rVV10 supercell at one k-point, searched from several starting structures in PBEsol, corrected for its size, and set against HSE06's band edges", "program": "VASP 6.6.1, with our DFT code for the band edges and the permittivity, and pydefect 0.10.1 for the correction", "known_error": "Seven anion vacancies' levels were 0.6 eV from measured ones on average; formation energies were 0.5 eV off for Schottky and Frenkel pairs, nearly all in halides, and a like calculation of neutral oxygen vacancies was 0.8 eV off."}, "notes": ["The remaining notes are on the crystal's structure and ground state.", "The gap in r²SCAN+rVV10 is typically 20 to 30% too narrow, by our tests."], "caution": "Some of these results are doubtful; see the notes after them.", "values": {"host_band_gap_eV": 2.42, "stable_charges": [1, 0], "further_charges_may_be_stable": true, "transition_levels": [{"charges": "+1/0", "above_valence_band_eV": 0.24, "below_conduction_band_eV": 2.18}], "formation_energy_with_fermi_level_at_valence_band_top_eV": {"+2": 0.42, "+1": 0.38, "0": 0.62}, "formation_energy_with_fermi_level_in_mid_gap_eV": 0.62, "growth_for_these_energies": {"favours_the_defect": "most", "chemical_potentials_from_elements_at_0_K_eV": {"Se": 0.0}, "in_equilibrium_with": ["the phases into which the crystal would decompose, in its place", "elemental Se"]}, "unpaired_electrons": {"+1": 1, "0": 0}}, "structure": {"cell": {"a": 7.187, "b": 8.158, "c": 12.392, "beta": 124.15}, "sites": [["Ba", "4e", 0.207, 0.1025, 0.2495], ["As", "4e", 0.1257, 0.614, 0.067], ["Se", "4e", 0.1269, 0.1938, 0.9536], ["Se", "4e", 0.2936, 0.7083, 0.965], ["Se", "4e", 0.3602, 0.5047, 0.2722]], "relaxed_in": "r²SCAN+rVV10", "starting_structure": "a calculated one from the Alexandria database"}, "ground_state": {"method": "r²SCAN+rVV10", "program": "our DFT code", "energy_above_hull_meV_per_atom": 11, "magnetic_order": "none"}, "notes_on_the_results": {"notes": ["Charges from +2 to −2 were calculated, in a supercell of 60 atoms whose images lie 10.9 Å apart. There, at one mean-value k-point, away from Γ, VASP relaxed twelve defect structures with PBEsol, and then, with r²SCAN+rVV10, the best at each charge that the defect held. A relaxation stops, often at its first step in the second functional, once it is predicted to gain under 4 meV more in the first or 8 meV in the second, and that gain is counted. One that runs out of steps may have up to 50 meV left. The size correction (after Kumagai and Oba) uses a static permittivity of 9.6 to 11.0 by axis. Of three sites it is on the one that is lowest at a charge of 0, by 0.09 and 0.13 eV in PBEsol. Its other charges were started only there, and on another site its levels may differ.", "Aligned by the mean electrostatic potential, HSE06's valence-band top lies 0.28 eV below r²SCAN+rVV10's, and its conduction-band bottom 0.29 eV above r²SCAN+rVV10's, whose gap is 1.84 eV with the supercell's settings. Unless it is said below, a deep level stays put while those edges move, so its depth changes by that edge's shift.", "At a charge of 0, its nearest As (at first 2.30 Å away) moves about 0.35 Å inwards. At a charge of +1, with one unpaired electron and 56% of the atoms' spin on three Se and one As, its nearest As (at first 2.30 Å away) moves about 0.1 Å inwards. At a charge of −2, its nearest As (at first 2.30 Å away) moves about 0.35 Å inwards, and two Se have formed a bond of 2.70 Å.", "These energies put the crystal 11 meV per atom above its competing phases of other formulas, which is within the functional's error, so it is taken as level with them, which narrows the chemical potentials' range or fixes them.", "The following capture's numbers are only for information, and aren't settled, since the energy of one of its two charges isn't. At a charge of −2 the defect can capture a hole from the valence-band top, which frees 1.81 eV. The atoms then move, by 10.5 amu^½ Å in mass-weighted distance, and give 0.70 eV to phonons, so the emission peaks at 1.11 eV. Of that relaxation, 0.06 eV is the correction for the cell's size, mostly for the ions' polarisation beyond it. The motion and its forces are only those within the cell. By the forces that set off that motion, the phonons' mean energy is 14 meV, and so the Huang–Rhys factor is 51. That makes the band 0.23 eV wide at half its height in the cold, and 0.45 eV at 300 K. The two states' parabolas cross 0.45 eV up, which is the classical barrier to capture without light. Any error in HSE06's gap passes into these energies. This capture is at the level (−1/−2), 1.81 eV above the valence-band top and 0.61 eV below the conduction-band bottom. That isn't among the levels above, since the state at a charge of −1 misses being stable by 0.28 eV where it comes nearest. In that state, with one unpaired electron and 60% of the atoms' spin on three Se and two As, its nearest As (at first 2.30 Å away) moves about 0.35 Å inwards.", "At a charge of −2, but for the move of the conduction-band bottom to HSE06's, electrons are bound hardly more deeply than in the perfect crystal, if at all, and may lie on the host. So that charge isn't counted. Whether a charge more negative than 0 is stable isn't known, since that turns on an energy that this method can't give.", "These numbers aren't settled, and are only for information. With the Fermi level at the valence-band top, the formation energy came out at 2.98 eV at a charge of −1 and 4.79 eV at −2. Counted from the valence-band top, the runs put the level (0/−2) at 2.09 eV.", "At a charge of +2, where it isn't stable, the last carriers may be the band's own, which only so small a cell holds near the defect. The level (+1/0) lies inside r²SCAN's own valence band, and would leave the gap if it moved with that edge to HSE06's. HSE06 often makes so wide a gap too narrow, by a few tenths of an eV or, in the widest, by over 2 eV, so levels may lie further from one edge or both than is given, and one just inside the true gap may be missed. The edges' error also passes into the formation energies of charged states, and of those with a shallow or localised carrier."]}, "run_times": {"this_property": ["Our DFT code, r²SCAN single point (20 atoms, 24 k-points): 21 s on 4 vCPUs (AMD EPYC).", "Our DFT code, r²SCAN single point (20 atoms, 72 k-points): 15 s on 16 vCPUs (AMD EPYC).", "Our DFT code, r²SCAN single point with band energies, 4 runs (20 atoms): from 12 s (36 k-points, bands at 4 k-points) to 21 s (24 k-points, bands at 36 k-points) on 16 vCPUs (AMD EPYC), summing to 71 s.", "Our DFT code, HSE06 single point with band energies (20 atoms, 24 k-points, bands at 5 k-points): 5.6 min on 32 vCPUs (AMD EPYC).", "Our DFT code, r²SCAN DFPT Γ-point phonons, permittivity and Born charges with their ground state (20 atoms, 24 k-points, further k-points of its own for the field's response): 2.4 min on 16 vCPUs (AMD EPYC).", "pydefect, finite-size charge corrections, 14 runs: 2 to 3 s each on 4 vCPUs, summing to 35 s.", "Its runs, timed or not, include those on the perfect crystal, and any on an element, but not those behind its hull of competing phases."]}}